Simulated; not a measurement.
{"formula": "WO2(TeO3)", "space_group": "Cc", "property": "effective masses", "method": {"name": "r²SCAN without spin–orbit coupling or phonons, as the bare bands' conductivity masses, averaged over each edge's carriers at 300 K", "program": "The DFT code and BoltzTraP2 26.3.1", "known_error": "In our tests against HSE06 with spin–orbit coupling, r²SCAN's mean masses were 8% off for the electrons of 12 semiconductors and 13% off for the holes of nine, which were mostly too light."}, "notes": ["A carrier's mass is the harmonic mean over directions.", "The distance to the next band is the least at one k-point, among the states within 0.1 eV of the edge.", "Spin–orbit coupling on its heavy atoms can change the masses markedly.", "Coordinates of k are in the reciprocal axes of the conventional cell.", "The remaining notes are on the crystal's structure and ground state.", "The gap in r²SCAN is typically 20 to 30% too narrow, by our tests."], "values": {"electron_mass_mₑ": 2.3, "electron_masses_by_direction_mₑ": {"along c": 1.0, "along b": 4.3, "normal to the bc plane": 12}, "electron_density_of_states_mass_mₑ": 3.2, "effective_density_of_conduction_states_at_300_K_per_cm3": 1.4e+20, "conduction_bottom_at": "zone-boundary point k = (1, 0, 0)", "distance_to_the_next_conduction_band_eV": 0.61, "hole_mass_mₑ": 1.5, "hole_masses_by_direction_mₑ": {"at 5° from a": 1.0, "along b": 1.3, "at 5° from the normal to the ab plane": 3.4}, "hole_density_of_states_mass_mₑ": 1.6, "effective_density_of_valence_states_at_300_K_per_cm3": 5.3e+19, "valence_top_at": "Γ", "distance_to_the_next_valence_band_eV": 0.15}, "structure": {"cell": {"a": 8.432, "b": 6.628, "c": 7.568, "beta": 110.94}, "sites": [["W", "4a", 0, 0.0067, 0], ["Te", "4a", 0.0165, 0.4672, 0.7432], ["O", "4a", 0.0249, 0.2836, 0.5506], ["O", "4a", 0.2176, 0.0424, 0.0532], ["O", "4a", 0.2494, 0.446, 0.8841], ["O", "4a", 0.4468, 0.2216, 0.3912], ["O", "4a", 0.4859, 0.4298, 0.7228]], "relaxed_in": "r²SCAN", "starting_structure": "a calculated one from the Alexandria database"}, "ground_state": {"method": "r²SCAN", "program": "dft", "energy_above_hull_meV_per_atom": 47, "magnetic_order": "none"}, "run_times": {"this_property": ["r²SCAN single point with band energies, 5 runs (14 atoms, 48 k-points): from 15 s (bands at 86 k-points) to 28 s (bands at 298 k-points) on 16 vCPUs (AMD EPYC), summing to 1.8 min.", "BoltzTraP2, band interpolation and Boltzmann transport (14 atoms, 5 bands, 607 irreducible k-points): 7 s on 4 vCPUs (AMD EPYC).", "Together these used 30 vCPU-minutes."]}}